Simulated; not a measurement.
{"formula": "Rb2HgZn2Br6", "space_group": "P-1", "property": "electric field gradients and quadrupole couplings", "method": {"name": "r²SCAN+rVV10", "program": "dft", "known_error": "These runs use's own PAW data, which differ from the ground state's."}, "notes": ["The gradients are for atoms at rest. Vzz is the tensor's principal value of largest size. A coupling is the size of eQVzz/h, for the isotope's tabulated quadrupole moment Q (Stone, IAEA, INDC(NDS)-0833, 2021). A site's number counts its element's sites in the structure's order.", "Spin–orbit coupling is left out, which can move the gradients at and beside Hg. In our tests it moved some heavy elements' by next to nothing, and Bi's in Bi₂Se₃ by over half.", "We haven't compared a gradient at Hg with measurement, so the known error doesn't cover it.", "The remaining notes are on the crystal's structure and ground state.", "The gap of a halide in r²SCAN+rVV10 is typically 25 to 35% too narrow, by our tests."], "caution": "The crystal's structure or ground state is in some doubt; see the notes after the results.", "values": {"sites": {"Rb": {"Vzz_1e21_V_per_m2": 1.69, "asymmetry": 0.49, "isotope": "87Rb", "quadrupole_coupling_size_MHz": 5.45, "highest_NQR_line_MHz": 2.83}, "Hg": {"Vzz_1e21_V_per_m2": -7.11, "asymmetry": 0.62, "Vzz_axis": "at 35° to its shortest bond (to Br)", "isotope": "201Hg", "quadrupole_coupling_size_MHz": 66.5, "highest_NQR_line_MHz": 35.3}, "Zn": {"Vzz_1e21_V_per_m2": -5.38, "asymmetry": 0.78, "isotope": "67Zn", "quadrupole_coupling_size_MHz": 15.9, "highest_NQR_line_MHz": 4.35}, "Br1": {"Vzz_1e21_V_per_m2": 26.0, "asymmetry": 0.06, "isotope": "79Br", "quadrupole_coupling_size_MHz": 194, "highest_NQR_line_MHz": 97.2}, "Br2": {"Vzz_1e21_V_per_m2": -18.5, "asymmetry": 0.26, "isotope": "79Br", "quadrupole_coupling_size_MHz": 138, "highest_NQR_line_MHz": 69.9}, "Br3": {"Vzz_1e21_V_per_m2": 25.5, "asymmetry": 0.06, "isotope": "79Br", "quadrupole_coupling_size_MHz": 191, "highest_NQR_line_MHz": 95.4}}}, "structure": {"cell": {"a": 6.106, "b": 7.141, "c": 9.383, "alpha": 67.07, "beta": 91.47, "gamma": 86.64}, "sites": [["Rb", "2i", 0.2153, 0.236, 0.2518], ["Hg", "1a", 0, 0, 0], ["Zn", "2i", 0.3556, 0.3537, 0.6489], ["Br", "2i", 0.2931, 0.4609, 0.8528], ["Br", "2i", 0.24, 0.6285, 0.3936], ["Br", "2i", 0.2766, 0.0329, 0.6524]], "relaxed_in": "r²SCAN+rVV10", "starting_structure": "a calculated one from the Alexandria database"}, "ground_state": {"method": "r²SCAN+rVV10", "program": "dft", "energy_above_hull_meV_per_atom": 55, "magnetic_order": "none"}, "notes_on_the_results": {"notes": ["The remaining notes are on the crystal's structure and ground state.", "The crystal's relaxation moved far from the starting structure."]}, "run_times": {"this_property": ["r²SCAN+rVV10 single point with electric field gradients (11 atoms, 120 k-points): 31 s on 4 vCPUs (Intel Xeon)."]}}